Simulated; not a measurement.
{"formula": "AgZrO(PO4)", "space_group": "C2/c", "property": "dielectric response", "method": {"name": "r²SCAN perturbation theory, at 0 K", "program": "dft", "known_error": "In our tests against measurements, in r²SCAN, electronic permittivities under 5, in transition metals' compounds, were typically 10% off (4 crystals), and static ones from 20 to 40 were 16% off (20, mostly measured at room temperature)."}, "notes": ["The indices and the reflectance, at normal incidence, hold well below the gap and above the vibrations, and the polarisability is by Clausius and Mossotti's relation. A single permittivity is a mean over directions, and the single index and the reflectance follow from the mean electronic permittivity. The principal indices are listed lowest first, and the birefringence is their spread.", "Tensors have x along a and y in the plane of a and b, and a Born tensor is that of the atom at its site's listed position, with a row for each direction of the field. An element's sites are numbered in the structure's order.", "The listed frequencies are harmonic, at Γ and transverse, with each degenerate set given once. Stability away from Γ wasn't calculated.", "The remaining notes are on the crystal's structure and ground state.", "r²SCAN puts Cu's and Ag's filled d levels too high, so such a compound's gap is typically 0.8 to 1.5 eV too narrow, and can close."], "values": {"static_permittivity": 20.6, "electronic_permittivity": 3.66, "ionic_permittivity": 16.9, "refractive_index": 1.91, "principal_refractive_indices": [1.84, 1.91, 1.983], "birefringence": 0.143, "reflectance_below_the_gap": 0.098, "electronic_polarisability_Å3_per_formula_unit": 11.9, "static_permittivity_tensor": [[22.3, 0, -0.9], [0, 10.3, 0], [-0.9, 0, 29.1]], "electronic_permittivity_tensor": [[3.49, 0, -0.21], [0, 3.65, 0], [-0.21, 0, 3.83]], "born_charges_e": [{"site": "Ag", "mean": 1.24, "tensor": [[1.15, 0, 0.03], [0, 1.51, 0], [0.07, 0, 1.07]]}, {"site": "Zr", "mean": 5.89, "tensor": [[5.47, 0.14, -1.05], [0.25, 5.16, 0.37], [-0.46, 0.72, 7.05]]}, {"site": "P", "mean": 4.18, "tensor": [[4.03, 0, 0.38], [0, 4.65, 0], [-0.4, 0, 3.85]]}, {"site": "O1", "mean": -2.77, "tensor": [[-1.95, 0, 1.69], [0, -1.87, 0], [1.61, 0, -4.49]]}, {"site": "O2", "mean": -2.13, "tensor": [[-1.79, 0.55, 0.47], [0.42, -2.63, -0.89], [0.48, -0.88, -1.97]]}, {"site": "O3", "mean": -2.14, "tensor": [[-2.56, -0.7, -0.99], [-0.8, -2.1, -0.56], [-0.89, -0.48, -1.77]]}], "infrared_active_frequencies_cm-1": [35, 52, 110, 117, 145, 156, 179, 206, 234, 239, 280, 287, 294, 377, 439, 441, 475, 535, 574, 588, 970, 986, 991, 1000], "permittivity_that_each_adds": [2.87, 3.24, 0.61, 0.11, 1.53, 0.05, 2.11, 0.48, 1.29, 0.29, 0.58, 1.01, 0.01, 0.32, 0.13, 1.49, 0.0, 0.04, 0.02, 0.03, 0.25, 0.06, 0.18, 0.2], "other_optical_frequencies_cm-1": [34, 44, 74, 119, 130, 188, 228, 275, 286, 290, 386, 406, 488, 565, 580, 580, 727, 983, 997, 1008, 1071], "highest_polar_longitudinal_frequency_cm-1": 1115}, "structure": {"cell": {"a": 7.148, "b": 8.741, "c": 7.641, "beta": 116.9}, "sites": [["Ag", "4e", 0, 0.3264, 0.25], ["Zr", "4a", 0, 0, 0], ["P", "4e", 0, 0.6748, 0.25], ["O", "4e", 0, 0.0749, 0.25], ["O", "8f", 0.0736, 0.224, 0.6281], ["O", "8f", 0.1792, 0.4317, 0.8863]], "relaxed_in": "r²SCAN", "starting_structure": "a calculated one from the Alexandria database"}, "ground_state": {"method": "r²SCAN", "program": "dft", "energy_above_hull_meV_per_atom": 39, "magnetic_order": "none"}, "notes_on_the_results": {"notes": ["Of the 16.9 that the ions add to the mean permittivity, 3.24 comes from the vibration at 52 cm⁻¹ (kinetic energy 60% Ag, 22% O and 11% Zr), 2.87 from that at 35 cm⁻¹ (62% Ag, 17% Zr and 15% O) and 2.11 from that at 179 cm⁻¹ (66% O and 28% Zr). The polar vibrations' mean frequency, weighted by what each adds and taken over inverse squares, is 66 cm⁻¹.", "The lowest optical vibration's kinetic energy is 94% Ag, and the highest one's 65% O and 35% P.", "The structure's symmetry forbids piezoelectricity."]}, "run_times": {"this_property": ["r²SCAN DFPT Γ-point phonons, permittivity and Born charges with their ground state (16 atoms, 45 k-points, further k-points of its own for the field's response): 27 s on 16 vCPUs (Intel Xeon)."]}}